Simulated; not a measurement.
{"formula": "Sr2Ag3AuZn4", "space_group": "P-4m2", "property": "Bader charges", "method": {"name": "r²SCAN, with Bader's analysis of the density", "program": "our DFT code", "known_error": "In our tests on over 100 crystals, our DFT code's and VASP's mean charges of an element differed by 0.01 e in the median, and by about 0.3 e at most, in perchlorates, where our DFT code's match a calculation with all the electrons."}, "notes": ["Sites are numbered by element in the order of the structure's list, and are given only where an element's atoms differ by 0.05 e or more.", "A Bader charge is not an oxidation state: in a salt it's usually smaller, and in an alloy it also counts how the atoms share the space.", "Our own script averages the atoms' charges, and gives any maximum of the density on a bond between two like atoms of a non-metal or metalloid to those atoms.", "Electrons between the atoms, as in an electride, count as an atom's unless the density has a maximum there.", "The values leave out spin–orbit coupling."], "values": {"mean_charges_e": {"Sr": 1.43, "Ag": -0.67, "Au": -0.98, "Zn": 0.03}, "charges_of_unlike_sites_e": {"Ag1": -0.48, "Ag2": -0.76, "Zn1": -0.03, "Zn2": -0.03, "Zn3": 0.09}, "mean_basin_volumes_Å3": {"Sr": 19.8, "Ag": 25.3, "Au": 27.2, "Zn": 18.3}}, "structure": {"cell": {"a": 4.637, "c": 10.047}, "sites": [["Sr", "2g", 0, 0.5, 0.2456], ["Ag", "1a", 0, 0, 0], ["Ag", "2g", 0, 0.5, 0.6235], ["Au", "1b", 0.5, 0.5, 0], ["Zn", "1c", 0.5, 0.5, 0.5], ["Zn", "1d", 0, 0, 0.5], ["Zn", "2g", 0, 0.5, 0.8799]], "relaxed_in": "r²SCAN", "starting_structure": "a calculated one from the Alexandria database"}, "ground_state": {"method": "r²SCAN", "program": "our DFT code", "energy_above_hull_meV_per_atom": 50, "magnetic_order": "none"}, "run_times": {"this_property": ["Our DFT code, r²SCAN single point with Bader charges (10 atoms, 432 k-points): 42 s on 4 vCPUs (AMD EPYC)."]}}